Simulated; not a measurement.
{"formula": "Sr2B2O5", "space_group": "P-1", "property": "effective masses", "method": {"name": "r²SCAN without spin–orbit coupling or phonons, as the bare bands' conductivity masses, averaged over each edge's carriers at 300 K", "program": "The DFT code and BoltzTraP2 26.3.1", "known_error": "We have no test on bands as narrow as its holes', whose masses depend strongly on the functional, and whose real carriers often hop as small polarons, while in our tests the electrons' masses of 12 semiconductors were 8% off HSE06's."}, "notes": ["A carrier's mass is the harmonic mean over directions.", "The distance to the next band is the least at one k-point, among the states within 0.1 eV of the edge.", "A density-of-states mass gives the effective density of states at 300 K, and can lie under the conductivity mass where a band isn't parabolic.", "Coordinates of k are in the reciprocal axes of the conventional cell.", "The remaining notes are on the crystal's structure and ground state.", "The gap in r²SCAN is typically 20 to 30% too narrow, by our tests."], "caution": "The crystal's structure or ground state is in some doubt; see the notes after the results.", "structure": {"cell": {"a": 3.87, "b": 6.471, "c": 10.507, "alpha": 106.22, "beta": 90.53, "gamma": 91.65}, "sites": [["Sr", "2i", 0.2194, 0.3324, 0.0831], ["Sr", "2i", 0.2524, 0.7647, 0.6111], ["B", "2i", 0.3284, 0.3449, 0.6708], ["B", "2i", 0.3288, 0.8753, 0.1959], ["O", "2i", 0.2185, 0.0802, 0.2209], ["O", "2i", 0.2487, 0.3305, 0.5423], ["O", "2i", 0.2721, 0.5257, 0.7701], ["O", "2i", 0.2893, 0.7223, 0.078], ["O", "2i", 0.4919, 0.1642, 0.6939]], "relaxed_in": "r²SCAN", "starting_structure": "a guess, made by putting other elements into another crystal's structure, and relaxing or resizing it with learned potentials"}, "values": {"electron_mass_mₑ": 0.57, "electron_masses_by_direction_mₑ": {"at 16° from [110]": 0.5, "at 17° from [1−10]": 0.57, "at 12° from the normal to the ab plane": 0.67}, "electron_density_of_states_mass_mₑ": 0.56, "effective_density_of_conduction_states_at_300_K_per_cm3": 1.1e+19, "conduction_bottom_at": "Γ", "distance_to_the_next_conduction_band_eV": 1.16, "hole_mass_mₑ": 7.2, "hole_masses_by_direction_mₑ": {"at 16° from [1−10]": 4.2, "at 19° from the normal to the ab plane": 9.1, "at 26° from the normal to the bc plane": 15}, "hole_density_of_states_mass_mₑ": 6.5, "effective_density_of_valence_states_at_300_K_per_cm3": 4.2e+20, "valence_top_at": "zone-boundary point k = (0, 0.5, −0.5)", "distance_to_the_next_valence_band_eV": 0.05}, "ground_state": {"method": "r²SCAN", "program": "dft", "energy_above_hull_meV_per_atom": 12, "magnetic_order": "none"}, "notes_on_the_results": {"notes": ["The remaining notes are on the crystal's structure and ground state.", "Another structure of this formula, a measured one (COD 1510800) in space group P2_1/c, lies 8 meV per atom below the crystal."]}, "run_times": {"this_property": ["r²SCAN single point with band energies, 5 runs (18 atoms, 36 k-points): from 11 s (bands at 110 k-points) to 15 s (bands at 320 k-points) on 16 vCPUs (AMD EPYC), summing to 62 s.", "BoltzTraP2, band interpolation and Boltzmann transport (18 atoms, 5 bands, 623 irreducible k-points): 8 s on 4 vCPUs (Intel Xeon).", "Together these used 17 vCPU-minutes."]}}